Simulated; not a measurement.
{"formula": "LaYO3", "space_group": "C2", "property": "effective masses", "method": {"name": "r²SCAN without spin–orbit coupling or phonons, as the bare bands' conductivity masses, averaged over each edge's carriers at 300 K", "program": "The DFT code and BoltzTraP2 26.3.1", "known_error": "We have no test on bands as narrow as its holes', whose masses depend strongly on the functional, and whose real carriers often hop as small polarons, while in our tests the electrons' masses of 12 semiconductors were 8% off HSE06's."}, "notes": ["A carrier's mass is the harmonic mean over directions.", "The distance to the next band is the least at one k-point, among the states within 0.1 eV of the edge.", "A density-of-states mass gives the effective density of states at 300 K, and can lie under the conductivity mass where a band isn't parabolic.", "Coordinates of k are in the reciprocal axes of the conventional cell.", "The remaining notes are on the crystal's structure and ground state.", "The gap in r²SCAN is typically 20 to 30% too narrow, by our tests."], "caution": "The crystal's structure or ground state is in some doubt; see the notes after the results.", "values": {"electron_mass_mₑ": 0.69, "electron_masses_by_direction_mₑ": {"at 6° from the normal to the ab plane": 0.72, "across that direction": 0.67}, "electron_density_of_states_mass_mₑ": 0.66, "effective_density_of_conduction_states_at_300_K_per_cm3": 1.3e+19, "conduction_bottom_at": "Γ", "distance_to_the_next_conduction_band_eV": 0.64, "hole_mass_mₑ": 4.1, "hole_masses_by_direction_mₑ": {"at 11° from c": 2.8, "at 11° from the normal to the bc plane": 5.0, "along b": 5.7}, "hole_density_of_states_mass_mₑ": 3.6, "effective_density_of_valence_states_at_300_K_per_cm3": 1.7e+20, "valence_top_at": "zone-boundary point k = (1, 0, 0)", "distance_to_the_next_valence_band_eV": 0.02}, "structure": {"cell": {"a": 15.567, "b": 10.954, "c": 11.018, "beta": 134.92}, "sites": [["La", "2a", 0, 0, 0], ["La", "2a", 0, 0.4953, 0], ["La", "4c", 0.0269, 0.7777, 0.7741], ["La", "4c", 0.0336, 0.278, 0.2872], ["La", "4c", 0.2481, 0.0284, 0.9665], ["Y", "2b", 0, 0.0614, 0.5], ["Y", "2b", 0, 0.559, 0.5], ["Y", "4c", 0.2437, 0.7788, 0.7382], ["Y", "4c", 0.2484, 0.2778, 0.7458], ["Y", "4c", 0.2487, 0.5279, 0.5343], ["O", "4c", 0.1081, 0.9092, 0.6978], ["O", "4c", 0.1137, 0.411, 0.5221], ["O", "4c", 0.1156, 0.6517, 0.0206], ["O", "4c", 0.1182, 0.1801, 0.7449], ["O", "4c", 0.1216, 0.1498, 0.2201], ["O", "4c", 0.122, 0.6713, 0.4853], ["O", "4c", 0.1276, 0.3681, 0.995], ["O", "4c", 0.1301, 0.8788, 0.2712], ["O", "4c", 0.1473, 0.6387, 0.769], ["O", "4c", 0.1534, 0.1329, 0.5233], ["O", "4c", 0.1536, 0.9119, 0.0278], ["O", "4c", 0.1591, 0.4181, 0.2934]], "relaxed_in": "r²SCAN", "starting_structure": "a guess, made by putting other elements into another crystal's structure, and relaxing or resizing it with learned potentials"}, "ground_state": {"method": "r²SCAN", "program": "dft", "energy_above_hull_meV_per_atom": 29, "magnetic_order": "none"}, "notes_on_the_results": {"notes": ["The remaining notes are on the crystal's structure and ground state.", "Another structure of this formula, one from the Materials Project in space group Pnma, lies 13 meV per atom below the crystal."]}, "run_times": {"this_property": ["r²SCAN single point with band energies, 5 runs (40 atoms, 16 k-points): from 36 s (bands at 32 k-points) to 4.8 min (bands at 320 k-points) on 16 vCPUs (AMD EPYC), summing to 13 min.", "BoltzTraP2, band interpolation and Boltzmann transport (40 atoms, 14 bands, 355 irreducible k-points): 5 s on 4 vCPUs (AMD EPYC).", "Together these used 3.6 vCPU-hours."]}}